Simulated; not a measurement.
{"formula": "CuAuF4", "space_group": "P-1", "property": "relaxed structure and formation energy", "method": {"name": "r²SCAN", "program": "dft", "known_error": "On oxides and halides in our tests, it missed measured formation enthalpies by 0.07 eV per atom and volumes by 1% on average. Its competing phases and elements may have used any of our builds. Put on one zero, their energies agreed within 0.13 meV per atom in nine of ten, but about one magnetic run in fifty ended in another state."}, "notes": ["A learned potential took the relaxation's first steps, and DFT finished it. No distortion of lower symmetry was looked for, except any that an order of spins or orbitals brings, so the crystal may be unstable against one.", "The values with spin–orbit coupling rest on a further run, with no atom moved and the spins started along c. All the others leave it out.", "The hull is built from a list of measured and predicted phases of these elements, in the same method. Most of those were relaxed by a learned potential and then loosely by DFT, which in a few left the potential's cell as it was.", "In our tests the cohesive energies of 22 transition metals missed by 0.4 eV per atom on average, and a compound carries its elements' errors in proportion.", "A label such as Cu1 counts that element's sites, in the structure's order.", "The formation energy is relative to fcc Cu, fcc Au and F₂ molecules.", "Its gap is called direct or indirect in the zone of the magnetic cell, which is twice as large as the crystal's primitive cell and folds its bands.", "r²SCAN can choose the wrong magnetic order, or give one to a crystal that really has none."], "caution": "Some of these results are doubtful; see the notes after them.", "values": {"formation_energy_eV_per_atom": -1.348, "energy_above_hull_meV_per_atom": 101, "cohesive_energy_eV_per_atom": 3.15, "band_gap_eV": 1.06, "gap_is_direct": false, "least_direct_gap_eV": 1.08, "density_g_per_cm3": 6.66, "volume_Å3_per_atom": 13.97, "magnetic_order": "antiferromagnetic", "kind_of_order_is_decided_in_this_method": true, "net_moment_μB_per_formula_unit": 0.0, "formation_energy_with_spin_orbit_eV_per_atom": -1.351, "band_gap_with_spin_orbit_eV": 0.97, "dimensions_of_bonding": 3, "is_polar": false, "nearest_neighbours_Å": {"Cu–F": 1.87, "Au–F": 2.07}, "neighbours": {"Cu1": "6 F (2 at 1.90, 2 at 1.93 and 2 at 2.36 Å) [CuF₆ octahedron, uneven bonds, angles 84 to 96°]", "Cu2": "6 F (2 at 1.87, 2 at 1.94 and 2 at 2.48 Å)", "Au": "5 F (4 at 2.07 to 2.15 and 1 at 2.74 Å) [AuF₄ square, angles 79 to 105°; 1 more F at 2.98 Å]", "F1": "1 Cu at 1.90 Å and 1 Au at 2.07 Å (Cu–F–Au 131°)", "F2 and F4": "2 Cu (1 at 1.93 to 1.94 and 1 at 2.36 to 2.48 Å) and 1 Au at 2.10 to 2.15 Å", "F3": "1 Cu at 1.87 Å and 2 Au at 2.14 and 2.74 Å"}, "shortest_distances_of_other_pairs_Å": {"Au–Au": 3.09, "Cu–Au": 3.17, "Cu–Cu": 3.79}, "lowest_mixture_of_other_formulas": [{"formula": "CuAuF5", "space_group": "P-1", "share_of_atoms": 0.778, "formation_energy_eV_per_atom": -1.47, "structure_is_from": "the Materials Project"}, {"formula": "CuF2", "space_group": "P2_1/c", "share_of_atoms": 0.167, "formation_energy_eV_per_atom": -1.833, "structure_is_from": "the Materials Project"}, {"formula": "Au", "share_of_atoms": 0.056}], "energy_above_that_mixture_meV_per_atom": 101}, "structure": {"cell": {"a": 5.341, "b": 5.579, "c": 6.083, "alpha": 69.4, "beta": 81.3, "gamma": 87.87}, "sites": [["Cu", "1a", 0, 0, 0], ["Cu", "1e", 0.5, 0.5, 0], ["Au", "2i", 0.2351, 0.6216, 0.5415], ["F", "2i", 0.1774, 0.9488, 0.2601], ["F", "2i", 0.2434, 0.2724, 0.825], ["F", "2i", 0.2687, 0.4474, 0.2771], ["F", "2i", 0.2753, 0.7527, 0.8265]], "relaxed_in": "r²SCAN", "before_relaxation": {"source": "a calculated one from the Alexandria database", "space_group": "C2/c", "cell": {"a": 8.749, "b": 10.388, "c": 5.831, "beta": 113.16}, "sites": [["Cu", "4c", 0.25, 0.25, 0], ["Au", "4e", 0, 0.0443, 0.25], ["F", "8f", 0.1662, 0.1856, 0.2322], ["F", "8f", 0.1772, 0.1035, 0.7908]]}}, "notes_on_the_results": {"notes": ["The crystal's relaxation began in space group C2/c with 12 atoms in the primitive cell, and didn't keep that symmetry.", "Through its 6 F, Cu1 shares corners with 4 Cu (Cu–F–Cu 123 to 126°) and 6 Au. Through its 6 F, Cu2 shares edges with 2 Au, and corners with 4 Cu (Cu–F–Cu 123 to 126°) and 4 Au. Through its 5 F, Au shares edges with 1 Cu and 1 Au, and corners with 5 Cu.", "Another structure of this formula, one built by analogy with a form of AgAuF₄, in space group I4/mcm, lies 94 meV per atom above the crystal.", "Without a U, the gap in r²SCAN of a compound with moments on an open d shell can be several times too narrow."]}, "run_times": {"relaxation_and_ground_state": ["The learned potential PET-MAD, first guess at the structure, which DFT may not use (12 atoms): 10 s on 4 vCPUs (AMD EPYC).", "r²SCAN single point, 2 runs (12 atoms, spin-polarised): 42 s (36 k-points) and 43 s (50 k-points) on 4 vCPUs.", "r²SCAN single point, 11 runs (spin-polarised): from 23 s (12 atoms, 160 k-points, light settings) to 2.0 min (12 atoms, 144 k-points, light settings) on 16 vCPUs (AMD EPYC), summing to 8.2 min.", "r²SCAN relaxation, 10 runs: from 11 s (12 atoms, 240 k-points, 2 steps) to 64 s (12 atoms, 175 k-points, 23 steps) on 16 vCPUs (AMD EPYC), summing to 4.9 min.", "r²SCAN single point, 3 runs (12 atoms): from 8 s (160 k-points, light settings) to 16 s (50 k-points, spin-polarised) on 4 vCPUs, summing to 34 s.", "r²SCAN single point, 28 runs: from 7 s (12 atoms, 160 k-points, spin-polarised, light settings) to 35 s (24 atoms, 144 k-points, spin-polarised) on 16 vCPUs (AMD EPYC), summing to 7.6 min.", "r²SCAN single point with band energies, 4 runs (24 atoms, spin-polarised): from 24 s (3×3×3 k-mesh, bands at 13 k-points) to 70 s (128 k-points, bands at 45 k-points) on 16 vCPUs (AMD EPYC), summing to 3.0 min.", "r²SCAN+SOC single point with band energies (24 atoms, 3×3×3 k-mesh, bands at 13 k-points): 38 s on 16 vCPUs (AMD EPYC).", "Together these used 6.6 vCPU-hours."]}}